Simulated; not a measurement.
{"formula": "Mg2InSbN4", "space_group": "Pmn2_1", "property": "effective masses", "method": {"name": "r²SCAN without spin–orbit coupling or phonons, as the bare bands' conductivity masses, averaged over each edge's carriers at 300 K", "program": "The DFT code and BoltzTraP2 26.3.1", "known_error": "In our tests against HSE06 with spin–orbit coupling, r²SCAN's mean masses were 8% off for the electrons of 12 semiconductors and 13% off for the holes of nine, which were mostly too light."}, "notes": ["A carrier's mass is the harmonic mean over directions.", "The distance to the next band is the least at one k-point, among the states within 0.1 eV of the edge.", "The remaining notes are on the crystal's structure and ground state.", "The gap in r²SCAN is typically 20 to 30% too narrow, by our tests."], "structure": {"cell": {"a": 6.831, "b": 5.943, "c": 5.486}, "sites": [["Mg", "4b", 0.2492, 0.167, 0], ["In", "2a", 0, 0.335, 0.4988], ["Sb", "2a", 0, 0.6702, 0.9952], ["N", "2a", 0, 0.349, 0.1021], ["N", "2a", 0, 0.6778, 0.6319], ["N", "4b", 0.2355, 0.8337, 0.1176]], "relaxed_in": "r²SCAN", "starting_structure": "a calculated one from the Alexandria database"}, "values": {"electron_mass_mₑ": 0.18, "electron_masses_by_direction_mₑ": {"along a": 0.17, "along c": 0.18, "along b": 0.2}, "electron_density_of_states_mass_mₑ": 0.17, "effective_density_of_conduction_states_at_300_K_per_cm3": 1.8e+18, "conduction_bottom_at": "Γ", "distance_to_the_next_conduction_band_eV": 2.15, "hole_mass_mₑ": 1.5, "hole_masses_by_direction_mₑ": {"along c": 0.82, "along a": 2.5, "along b": 3.0}, "hole_density_of_states_mass_mₑ": 2.1, "effective_density_of_valence_states_at_300_K_per_cm3": 7.7e+19, "valence_top_at": "Γ", "distance_to_the_next_valence_band_eV": 0.0}, "ground_state": {"method": "r²SCAN", "program": "dft", "energy_above_hull_meV_per_atom": 7, "magnetic_order": "none"}, "run_times": {"this_property": ["r²SCAN single point with band energies, 2 runs (16 atoms, 48 k-points): 9 s (bands at 1 k-point) and 40 s (bands at 54 k-points) on 4 vCPUs (AMD EPYC).", "r²SCAN single point with band energies, 5 runs (16 atoms, 48 k-points): from 8 s (bands at 89 k-points) to 40 s (bands at 320 k-points) on 16 vCPUs, summing to 2.1 min.", "BoltzTraP2, band interpolation and Boltzmann transport (16 atoms, 5 bands, 492 irreducible k-points): 19 s on 4 vCPUs (AMD EPYC).", "Together these used 38 vCPU-minutes."]}}